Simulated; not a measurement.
{"fragment": "BF3", "formula": "BF3", "face": "Ru(0001)", "about": "Part of a network of reactions for the thermal atomic layer deposition of Ru on itself. The slab was cut from the crystal at rev-vdW-DF2's lattice (a = 2.711, c = 4.276 Å), and is 6.4 Å thick, with its lowest 50% of atoms held. In rev-vdW-DF2's tests of this slab with Cl, CO and an adatom, a finer k-mesh than the energies' moved an energy of adsorption by up to 0.01 eV (0.5%), a wider cell (where the site was the same) by 0.01 eV (0.6%), and more held layers by 0.07 eV (3.3%), where the percentages are of those energies' mean size.", "method": "Plane-wave PAW DFT. rev-vdW-DF2 made the structures and vibrations, from starts that learned potentials proposed, and r²SCAN+rVV10, optB88-vdW and RPBE are single points on those structures. optB88-vdW is close kin to rev-vdW-DF2, so their agreement shows little, and RPBE has no dispersion, so it binds large fragments too weakly. A star marks what is adsorbed. Each fragment is alone in its cell on a clean face, where a film that grows is crowded and rough. Energies are electronic, with no zero-point energy unless they say so. The slab is Ru64, with its lowest 32 atoms held, in a cell of 1.02 nm² by 22.5 Å, with a dipole correction. Its k-mesh is 2×2 shifted for structures and 3×3 shifted for energies, which are extrapolated from a Gaussian smearing of 0.2 eV. Each energy had a search for lower electronic states. rev-vdW-DF2's also tested for a magnet, and the other methods have spin only where it found one. Free molecules and solids were relaxed in rev-vdW-DF2 too, in cells and meshes of their own, and each method has one cutoff for them and the slab. Atoms count as bonded within 1.22 times the sum of their covalent radii plus 0.1 Å, and hollows of different stacking aren't told apart. Wavenumbers are with the slab held still, so by the reduced mass the stretch of a bond to one of its atoms is too low, by up to about half where that atom is much the lighter.", "search": "The learned potential PET-MAD relaxed 112 starts, which were made by docking it at random sites. It then tried 64 changes to the lowest. Another learned potential relaxed 144 more starts. DFT relaxed 5 of the proposed structures.", "known_errors": ["Against 9 binding energies of H, O and small molecules on Ru, Rh and Ir, derived from measurements, the mean absolute error was 0.33 eV (29% of the mean size) in rev-vdW-DF2, 0.49 (43%) in r²SCAN+rVV10, 0.33 (29%) in optB88-vdW and 0.29 (25%) in RPBE. In rev-vdW-DF2, all of them were too strong. RPBE's error is mostly that of NH₃ and two alkanes, which it binds too weakly or not at all. In rev-vdW-DF2, 7 differences between them of over 0.2 eV (0.61 on average) were 25% off, and 100% had the right sign. So rev-vdW-DF2 missed our pass mark (0.2 eV and 25%, with differences under 50% off and 85% right in sign). Trends between faces are barely tested. No measured case had a halogen, a precursor or a large ligand, or was on Mo or a compound.", "A random 75 early fragments were searched again, about three times as hard and from another seed. In rev-vdW-DF2 that found a state over 0.1 eV lower (3% of a mean formation energy) in 6 of them, by at most 0.8 eV. The larger ones among them had had about 50 to 65 starts on PET-MAD, where later ones have 112."], "adsorption_energy_eV": {"reaction": "BF3(g) → BF3*", "rev-vdW-DF2": -0.2, "r²SCAN+rVV10": -0.32, "optB88-vdW": -0.27, "RPBE": 0.11, "range": "0.43 eV, 191% of their mean size (0.12 eV without RPBE)", "signs": "differ, but only by RPBE's"}, "formation_energy_eV": {"reaction": "3 HF(g) + BH3(g) → BF3* + 3 H2(g)", "rev-vdW-DF2": -4.35, "r²SCAN+rVV10": -4.61, "optB88-vdW": -4.5, "RPBE": -3.69, "range": "0.92 eV, 21% of their mean size (0.26 eV without RPBE)", "signs": "agree"}, "desorption": {"about": "Whole, by detailed balance with an ideal gas, assuming that every collision sticks with no barrier, on 15 sites a nm². It may react sooner. The adsorbate's atoms vibrate harmonically on a rigid slab, with imaginary modes and those under 50 cm⁻¹ raised to that, which understates the entropy of what is loosely bound.", "°C": [200, 300, 400], "rev-vdW-DF2_zero_point_change_on_adsorbing_eV": 0.01, "free_energy_of_adsorption_at_10_Pa_eV": {"rev-vdW-DF2": [0.83, 1.03, 1.23], "r²SCAN+rVV10": [0.71, 0.91, 1.11], "optB88-vdW": [0.76, 0.96, 1.16]}, "log10_rate_constant_per_s": {"rev-vdW-DF2": [12.9, 13.0, 13.1], "r²SCAN+rVV10": [11.6, 12.0, 12.2], "optB88-vdW": [12.1, 12.4, 12.6], "range": [1.3, 1.0, 0.9]}, "unbound_at_this_structure_or_too_weakly_bound_for_a_rate_in": ["RPBE"]}, "in_rev-vdW-DF2": {"bonded": "no bond to the slab", "bonds_to_the_slab_Å": "none, and the nearest contact is 3.35 Å", "own_bonds_Å": {"F1–B2": 1.32, "B2–F3": 1.32, "B2–F4": 1.32}, "bader_charge_e": -0.08, "bader_charges_e": {"F1": -0.84, "B2": 2.43, "F3": -0.84, "F4": -0.84}, "work_function_eV": {"clean": 5.3, "with_it": 5.25}, "largest_move_of_a_slab_atom_Å": 0.0, "wavenumbers_cm-1": "22 25 28 39 54 55 452 452 596 844 1381 1381", "poses_and_their_eV_above_it_on_the_structures_mesh": [["no bond to the slab", 0.0], ["no bond to the slab", 0.11]], "structure_Å": "F1 0.00 0.00 3.34; B2 0.00 1.32 3.32; F3 1.15 1.99 3.34; F4 -1.15 1.99 3.35"}, "run_times": ["a search for a fragment's poses with the learned potential PET-MAD (68 atoms): 233 s on 16 vCPUs (AMD EPYC).", "relaxations with a learned potential, and not DFT (68 atoms): 20 s on one shared H100.", "rev-vdW-DF2 relaxation of a slab, 6 runs (64 to 68 atoms): 29 to 127 s each on 16 vCPUs (AMD EPYC, Intel Xeon).", "rev-vdW-DF2 single point on a slab, with a search for lower electronic states, 3 runs (64 to 68 atoms): 16 to 505 s each on 16 vCPUs (AMD EPYC, Intel Xeon).", "r²SCAN+rVV10 single point on a slab, with a search for lower electronic states, 2 runs (64 to 68 atoms): 130 to 283 s each on 16 vCPUs (AMD EPYC, Intel Xeon).", "optB88-vdW single point on a slab, with a search for lower electronic states, 2 runs (64 to 68 atoms): 32 to 69 s each on 16 vCPUs (AMD EPYC).", "RPBE single point on a slab, with a search for lower electronic states, 2 runs (64 to 68 atoms): 24 to 56 s each on 16 vCPUs (AMD EPYC, Intel Xeon).", "rev-vdW-DF2 force constants of an adsorbate by finite differences in the DFT code (68 atoms): 287 s on 16 vCPUs (AMD EPYC)."]}